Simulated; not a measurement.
{"formula": "ScCo2As2", "space_group": "P4/nmm", "property": "magnetic ground state among collinear orders", "method": {"name": "r²SCAN", "program": "dft", "known_error": "On metals of V to Ni other than oxides and halides in our tests, it told rightly whether a magnet has a net moment or is an antiferromagnet in 82 of 96, made strong magnets' net moments 14% too large on average, and gave moments to 13 of 22 that have no magnetic order. Its competing phases and elements may have used any of our builds. Put on one zero, their energies agreed within 0.13 meV per atom in nine of ten, but about one magnetic run in fifty ended in another state."}, "notes": ["The moments are spins alone, and a site's is that within a sphere whose radius is about 0.4 of its atom's shortest bond.", "A label such as Co1 counts that element's sites, in the structure's order.", "Moments that are too large can reverse the polarisation's sign, as they do in iron.", "r²SCAN puts the magnetic metals Cr, Fe and Co too low in energy beside many of their compounds, so one that has been made can seem unstable, most of all where that element is among its competing phases.", "In our tests r²SCAN made most magnetic metals' net moments too large, a few by over half. A weak moment can be several times too large, and even a large one may not be real."], "caution": "Some of these results are doubtful; see the notes after them.", "structure": {"origin_choice": 2, "cell": {"a": 3.995, "c": 9.145}, "sites": [["Sc", "2c", 0.25, 0.25, 0.2503], ["Co", "2a", 0.75, 0.25, 0], ["Co", "2c", 0.25, 0.25, 0.6185], ["As", "2b", 0.75, 0.25, 0.5], ["As", "2c", 0.25, 0.25, 0.865]], "relaxed_in": "r²SCAN", "starting_structure": "a calculated one from the Alexandria database"}, "values": {"magnetic_order": "ferromagnetic", "kind_of_order_is_decided_in_this_method": false, "net_moment_μB_per_formula_unit": 0.71, "magnetisation_T": 0.11, "site_moments_μB": {"Co1": 0.84, "Co2": -0.05}, "spin_polarisation_at_fermi_level_percent": -10, "list_of_orders": [{"order": "parallel spins", "energy_meV_per_magnetic_atom": 0}, {"order": "spins opposed in none of the Co1–Co1 pairs at 2.83 Å and all at 9.14 Å", "energy_meV_per_magnetic_atom": 2.9}, {"order": "spins opposed in half of the Co1–Co1 pairs at 2.83 Å and all at 9.14 Å", "energy_meV_per_magnetic_atom": 27}, {"order": "spins opposed in half of the Co1–Co1 pairs at 2.83 Å and none at 9.14 Å", "energy_meV_per_magnetic_atom": 30}, {"order": "spins opposed in all of the Co1–Co1 pairs at 2.83 Å and all at 9.14 Å (0.6 μB on Co)", "energy_meV_per_magnetic_atom": 108}]}, "ground_state": {"method": "r²SCAN", "program": "dft", "energy_above_hull_meV_per_atom": 166}, "notes_on_the_results": {"notes": ["By their coarse meshes of k-points, the list's energies can be several meV off.", "The polarisation is averaged over about 0.1 eV, and is negative since it favours the minority spin.", "The magnetic order is undecided, since the lowest states are too close to rank with confidence. One of them has opposed spins and no net moment, and the values are for another.", "This is the lowest state found from 11 collinear starts. The list's distances and energies, per magnetic atom, are from rougher runs with fewer k-points, on the structure relaxed from parallel spins. With the full k-points, and relaxed only where that promised a gain, the best other state lies 1.4 meV per magnetic atom higher. The list leaves out further states, from +32 up. The atoms that count as magnetic here are half of the Co."]}}